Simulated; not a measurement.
{"formula": "Bi4CoAl7O18", "space_group": "P2", "property": "refractive index and optical absorption", "method": {"name": "r²SCAN+U by independent particles, moved to HSE06's gap, without excitons, local fields, phonons or spin–orbit coupling", "program": "dft", "known_error": "In our tests on 54 crystals with direct gaps over 1.2 eV, it missed the refractive index measured below the gap by 3% on average, while Abbe numbers were about a quarter too high, and absorption near the edge was often only half the measured."}, "notes": ["If p, d or f levels of Bi form a band edge, spin–orbit coupling mixes them, which can brighten a weak or forbidden transition, though not one that parity forbids, and can shrink the spread between polarisations.", "The onsets share the error of HSE06's gap. In our tests on eight compounds of Cr, Fe, Co or Ni without moments, HSE06's gap was always wider than the measured one, by 0.5 to 2.3 eV, about as much as it lay above plain r²SCAN's.", "Coordinates of k are in the reciprocal axes of the conventional cell.", "The remaining notes are on the crystal's structure and ground state.", "In a compound of low-spin Fe, Co or Ni without moments, the gap in r²SCAN+U can be too wide as well as too narrow.", "With spin–orbit coupling a gap in r²SCAN+U is usually too narrow, so it needn't be nearer the real one than the gap without."], "caution": "Some of these results are doubtful; see the notes after them.", "structure": {"cell": {"a": 7.73, "b": 5.703, "c": 8.107, "beta": 90.05}, "sites": [["Bi", "2e", 0.1688, 0, 0.6659], ["Bi", "2e", 0.3299, 0.0018, 0.1652], ["Co", "1a", 0, 0.7473, 0], ["Al", "1a", 0, 0.2658, 0], ["Al", "1d", 0.5, 0.2623, 0.5], ["Al", "1d", 0.5, 0.7411, 0.5], ["Al", "2e", 0.1483, 0.501, 0.338], ["Al", "2e", 0.3516, 0.5025, 0.8383], ["O", "1b", 0, 0.5035, 0.5], ["O", "1c", 0.5, 0.5027, 0], ["O", "2e", 0.1259, 0.7523, 0.2069], ["O", "2e", 0.1272, 0.252, 0.2068], ["O", "2e", 0.1379, 0.4982, 0.9126], ["O", "2e", 0.1429, 0.0056, 0.9315], ["O", "2e", 0.3577, 0.0012, 0.4311], ["O", "2e", 0.3624, 0.502, 0.4127], ["O", "2e", 0.372, 0.2526, 0.7063], ["O", "2e", 0.3729, 0.7512, 0.7064]], "relaxed_in": "r²SCAN+U (U = 2.3 eV on Co)", "starting_structure": "a guess, made by putting other elements into another crystal's structure, and relaxing or resizing it with learned potentials"}, "values": {"refractive_index_at_long_wavelengths": 2.0, "electronic_permittivity": 4.0, "refractive_index_at_589_nm": 2.05, "refractive_index_at_589_nm_by_polarisation": {"along b": 2.04, "at 24° from c": 2.05, "at 24° from a": 2.06}, "birefringence_at_long_wavelengths": 0.026, "birefringence_at_589_nm": 0.025, "abbe_number": 29, "onset_of_direct_absorption_at_1_per_μm_eV": 4.1, "onset_above_band_gap_eV": 0.26, "onset_of_direct_absorption_at_10_per_μm_eV": 5.11, "direct_absorption_at_589_nm_per_μm": 0, "efficiency_of_an_ideal_solar_cell_0.5_μm_thick_by_direct_absorption_percent": 0.0}, "ground_state": {"method": "r²SCAN+U", "program": "dft", "energy_above_hull_meV_per_atom": 7, "magnetic_order": "none"}, "notes_on_the_results": {"notes": ["Every transition is moved up by 0.96 eV, which makes the least direct gap 3.93 eV, as in HSE06. The band gap in HSE06 is 3.84 eV, and without phonons nothing is absorbed between the two.", "The transition across r²SCAN+U's least direct gap, at the zone-boundary point k = (0, 0.5, 0), is weak: its Kane energy 2|p|²/m is 0.06 eV, as a mean over polarisations. The first transition at that point whose mean Kane energy is 1 eV or more lies 0.96 eV higher.", "Some polarisation reaches 1 per μm at 4.06 eV, and at 4.21 eV all of them do, a spread of 0.15 eV. The first polarisation lies at 24° from c and the last along b, 90° apart.", "Up to 11 eV, the mean ε₂, smoothed by 0.1 eV, has peaks of 5.2 at 6.1 eV and 5.1 at 6.9 eV.", "Spin–orbit coupling, which is left out, narrows the band gap by 0.10 eV, and may move the onsets by as much.", "If this gap lies between the filled and the empty d levels of Co, HSE06 may overstate it, since in pyrite it sets such levels over 1 eV farther apart than GW does (Zhang and Jiang, 2021, Front. Chem. 9, 747972). The onsets would then be too high, and the index too low."]}, "run_times": {"this_property": ["HSE06 single point with band energies (30 atoms, 36 k-points, bands at 7 k-points): 82 s on 16 vCPUs (Intel Xeon).", "r²SCAN+U single point with independent-particle optics (30 atoms, 120 k-points, 60-point k-mesh for the optics, 189 bands, k·p interpolation between the k-points): 1.7 min on 16 vCPUs (Intel Xeon).", "r²SCAN+U single point with independent-particle optics (30 atoms, 120 k-points, 1 k-point for the optics, 50 empty bands): 27 s on 16 vCPUs (AMD EPYC).", "Together these used 56 vCPU-minutes."]}}